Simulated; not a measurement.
{"formula": "Ca4FeGa3O10", "space_group": "P2_1/c", "property": "effective masses", "method": {"name": "r²SCAN+U without spin–orbit coupling or phonons, as the bare bands' conductivity masses, averaged over each edge's carriers at 300 K", "program": "The DFT code and BoltzTraP2 26.3.1"}, "notes": ["A carrier's mass is the harmonic mean over directions.", "The distance to the next band is the least at one k-point, among the states within 0.1 eV of the edge.", "The masses are averaged over magnetic domains.", "The moments are held in their order, which a real crystal may have lost at 300 K. Another order, even of nearly the same energy, can halve or double a heavy mass.", "Values are capped at 50 mₑ. A heavier mass is only rough, and the interpolation's noise can make it far too light.", "These masses can depend strongly on the U, and with the same U two codes differed by a quarter in one of our tests. Real carriers in such a crystal may hop as small polarons, which are left out.", "The remaining notes are on the crystal's structure and ground state.", "In our tests on oxides, the gap in r²SCAN with a U missed measured ones by 0.5 eV on average, and was about as often too wide as too narrow.", "r²SCAN+U can choose the wrong magnetic order, or give one to a crystal that really has none."], "caution": "Some of these results are doubtful; see the notes after them.", "values": {"electron_mass_mₑ": "over 50", "electron_masses_by_direction_mₑ": {"along a": 44, "along b": 46, "normal to the ab plane": "over 50"}, "electron_density_of_states_mass_mₑ": 18, "effective_density_of_conduction_states_at_300_K_per_cm3": 2e+21, "distance_to_the_next_conduction_band_of_its_spin_eV": 0.0, "hole_mass_mₑ": 9.5, "hole_masses_by_direction_mₑ": {"along b": 4.9, "at 2° from a": 12, "at 2° from the normal to the ab plane": 35}, "hole_density_of_states_mass_mₑ": 11, "effective_density_of_valence_states_at_300_K_per_cm3": 9e+20, "distance_to_the_next_valence_band_of_its_spin_eV": 0.0}, "structure": {"cell": {"a": 5.596, "b": 5.384, "c": 15.632, "beta": 110.94}, "sites": [["Ca", "4e", 0.0823, 0.0198, 0.6082], ["Ca", "4e", 0.3664, 0.0199, 0.892], ["Fe", "2a", 0, 0, 0], ["Ga", "2d", 0.5, 0, 0.5], ["Ga", "4e", 0.3192, 0.5487, 0.7505], ["O", "4e", 0.0678, 0.0306, 0.1426], ["O", "4e", 0.2542, 0.7351, 0.0157], ["O", "4e", 0.2841, 0.0302, 0.3585], ["O", "4e", 0.2831, 0.2391, 0.0161], ["O", "4e", 0.3779, 0.6042, 0.25]], "relaxed_in": "r²SCAN+U (U = 2.5 eV on Fe)", "starting_structure": "a calculated one from the Materials Project"}, "ground_state": {"method": "r²SCAN+U", "program": "dft", "energy_above_hull_meV_per_atom": 8, "magnetic_order": "antiferromagnetic"}, "notes_on_the_results": {"notes": ["Electrons: 44.3 mₑ along a, 45.9 along b and 650 normal to the ab plane, with a harmonic mean of 65. Their density-of-states mass, with all bands and valleys, is 18.3 mₑ. Two bands of one spin meet at the edge, to within 5 meV.", "The magnetic cell is twice as large as the crystal's primitive cell. That folds the bands, so the next band can be the same one, brought from another wavevector."], "on_the_method": {"known_error": "We have no test on magnets or on bands as narrow as its electrons' and holes', whose masses depend strongly on the functional and the U, and whose real carriers often hop as small polarons."}}, "run_times": {"this_property": ["r²SCAN+U single point with band energies, 9 runs (72 atoms, 48 k-points, spin-polarised): from 67 s (bands at 1 k-point) to 9.0 min (bands at 160 k-points) on 16 vCPUs, summing to 48 min.", "BoltzTraP2, band interpolation and Boltzmann transport (72 atoms, 20 bands, 462 irreducible k-points): 6 s on 4 vCPUs (AMD EPYC).", "Together these used 13 vCPU-hours."]}}